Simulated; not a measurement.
{"formula": "BaTiS4", "space_group": "C2/c", "property": "band gap", "method": {"name": "HSE06, without phonons or spin–orbit coupling, but for the values that name the coupling", "program": "dft", "known_error": "In our tests on 150 semiconductors to which it gave 1 to 4 eV, HSE06 missed the measured gap by 0.3 eV on average, and was up to about 1 eV too narrow in ionic ones."}, "notes": ["HSE06's band edges were sought on its k-mesh, at points where the ground state's bands lie at or near their edges, and where its own levels pointed to a narrower gap. So a place that symmetry doesn't fix is usually taken from those bands, and is only rough.", "Coordinates of k are in the reciprocal axes of the conventional cell."], "structure": {"cell": {"a": 6.986, "b": 16.708, "c": 5.671, "beta": 95.96}, "sites": [["Ba", "4e", 0, 0.1803, 0.25], ["Ti", "4e", 0, 0.4147, 0.25], ["S", "8f", 0.1266, 0.4421, 0.6695], ["S", "8f", 0.2503, 0.3345, 0.2163]], "relaxed_in": "r²SCAN+rVV10", "starting_structure": "a calculated one from the Alexandria database"}, "values": {"band_gap_eV": 2.25, "gap_type": "indirect", "valence_top_at": "zone-boundary point k = (0, 1, 0)", "conduction_bottom_at": "near k = (0.44, 0, −0.33)", "least_direct_gap_eV": 2.4, "least_direct_gap_at": "near k = (0.04, 1, 0.19)", "band_gap_with_spin_orbit_eV": 2.25}, "ground_state": {"method": "r²SCAN+rVV10", "program": "dft", "energy_above_hull_meV_per_atom": 128, "band_gap_eV": 1.57, "magnetic_order": "none"}, "notes_on_the_results": {"notes": ["Spin–orbit coupling doesn't change the gap in r²SCAN on this structure, and so is taken not to change HSE06's."]}, "run_times": {"this_property": ["HSE06 single point with band energies (12 atoms, 32 k-points, bands at 6 k-points): 16 s on 16 vCPUs (Intel Xeon).", "r²SCAN single point, 2 runs (12 atoms): 11 s (32 k-points) and 22 s (135 k-points) on 4 vCPUs (Intel Xeon).", "r²SCAN single point with band energies, 2 runs (12 atoms, 32 k-points): 6 s (bands at 60 k-points) and 11 s (bands at 86 k-points) on 16 vCPUs (Intel Xeon).", "r²SCAN+SOC single point with band energies (12 atoms, 32 k-points, with a search for the band edges over many further k-points): 24 s on 16 vCPUs (Intel Xeon).", "Together these used 17 vCPU-minutes.", "Of these, the runs added for a study of the band edges with spin–orbit coupling (methods run: r²SCAN, r²SCAN+SOC) used 13 vCPU-minutes.", "A calculation may also rest on runs that weren't added for it."]}}